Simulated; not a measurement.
{"kind": "the pinning of a ferroelectric domain wall by a point defect", "material": "LiNbO₃", "phase": "the lithium niobate structure (R3c, on hexagonal axes), whose non-polar parent is R-3c", "condition": "on its own relaxed lattice", "wall": "180° wall on (11-20), the Y wall", "defect": "a proton bound to O, with a charge of +1", "site": "at (0.875, 0.25, 0.625) of the non-polar parent's rhombohedral cell", "method": "Plane-wave PAW DFT at 0 K, with no applied field and no zero-point energy, in our DFT code, whose builds are named with the runs below. The main method is r²SCAN+rVV10, on whose forces the structures were relaxed. The periodic cell has 220 sites and two walls, and is 28 Å long. Its vectors are held at the clean cell's, midway through a step. The defect repeats every 8.9 Å along the wall, one to 82 Å², and every energy is for that area. A uniform background balances its charge, with no correction. Its images make a charged sheet, whose field can attract a wall that is more polarisable than a domain. One wall was put at 4 places, 2.6 Å apart. At each, the defect began on its own site, wherever the switching had carried that, and its diffusion wasn't searched. Deep in a domain the defect lies 8.3 Å or more from either wall. Each time DFT relaxed it, the learned potential PET-MAD then relaxed 11 shaken copies, and DFT tried the lowest other forms that it found, and those from the wall's other places, if any. A wall's stated distance leaves out any slide or lean of under a fifth of a step. At its lowest place, the host's moves and any empty site count from a clean cell whose wall lies only about there, which can shift them by 0.1 Å or more. A climbing elastic band joins each place to the next. It began on the clean wall's path, and on another too where PET-MAD found a lower one from other orders of the moving rows. The values in r²SCAN, PBEsol, LDA and HSE06 are single points on the main method's structures, stretched to each one's own lattice, which tend to agree better than separate relaxations would. A step has separate humps for Li's and Nb's crossings, and the LDA's higher one can differ from the main method's, so no barrier is given in the LDA, and its energies at the bands' tops may lie under its own tops. Our DFT code's energies are on a shifted 2×2×1 k-mesh, at a cutoff of 540 eV (510 in HSE06). Its search for lower electronic states was on for each of those points, which were closed shells, without spin.", "numerical_checks": "For 55 cases in AlN, GaN and ZnO, a cell of 1.5 or 2 times the area, with longer columns, changed 54 bindings by 0.012 eV on average (7% of their mean size, and 0.15 eV at most, though some under 0.04 eV rose by half or more), and one by 0.22 eV, or 46% (GaN's N vacancy with a charge of +3, which took another form in the wider cell). But the barrier through the defect, less the clean wall's, fell in 46 of the 47 that have one, on average by about 100% of its mean size, and in nine enough to change its sign. For three defects in PbTiO₃, at 2.25 times the area, those two changes were 27% and 87%. For six at HfO₂'s Pbca wall, at twice the area, they were 7% and 104%, and for a charged vacancy the second changed sign. At another of HfO₂'s (010) walls three bindings fell by 8 to 38%, most for a charged vacancy that had held the wall partway through a step. So barriers, and such bindings, hold only for the cell that is named. Other walls of fluorites, and the niobates, hadn't been compared so. In 16 cases VASP's bindings on the same structures differed by 4% on average. Three times as many shaken copies changed none of 15 defects in AlN, HfO₂ and PbTiO₃ by over 1 meV, but shakes can miss a lower form altogether. Only fluorites can have had such starts, and the method says if they did. ", "series": ["The 180° wall on (11-20), the Y wall, in LiNbO₃, on its own relaxed lattice, with a defect at (0.875, 0.25, 0.625) of the non-polar parent's rhombohedral cell, in a supercell of 220 sites, changing the defect"], "lab_check": "No measured barrier or binding energy was found, nor any directly measured wall energy, so those are unchecked. The main method met all three marks on walls' structure, which were set beforehand. Across LiNbO₃'s Y wall Nb's shift changes by 55.5 pm, against an imaged 55 (1% more), and goes from −90% to +90% in 4.8 Å, against 2.6 to 5.2 (arXiv:1807.06525). The Y wall is 11% lower than the X wall, and is the one that real domains favour (as quoted in arXiv:1611.02059).", "frame": "The wall lies in the xy plane, with the domain A above it and B below, and a step moves it upwards, so that B grows. From the non-polar parent, A's cations are shifted against its anions towards +x, and B's towards −x, and at a 90° wall both towards +z as well. A row is a line of atoms along x.", "meanings": "The binding energy is how far the lowest of the wall's places lies below the defect deep in the domain that it prefers. It's about zero or negative for a defect that repels the wall. The highest climb is the largest rise from any place to a later one as the wall passes, where steps beyond those calculated are taken to have the clean barrier.", "binding_energy_eV": {"r²SCAN+rVV10": 0.058, "r²SCAN": 0.042, "PBEsol": 0.036, "LDA": 0.06, "HSE06": 0.027}, "energy_deep_in_B_less_that_deep_in_A_eV": {"r²SCAN+rVV10": 0.0, "r²SCAN": 0.0, "PBEsol": 0.002, "LDA": 0.003, "HSE06": -0.001}, "clean_wall's_barrier_eV": {"r²SCAN+rVV10": 0.212, "r²SCAN": 0.214, "PBEsol": 0.172}, "barrier_of_the_step_through_the_defect_upwards_and_downwards_eV": {"r²SCAN+rVV10": [0.031, 0.125], "r²SCAN": [0.028, 0.113], "PBEsol": [0.018, 0.095], "HSE06": [0.02, 0.097]}, "highest_climb_to_pass_the_defect_upwards_and_downwards_eV": {"r²SCAN+rVV10": [0.625, 0.57], "r²SCAN": [0.595, 0.556], "PBEsol": [0.611, 0.58], "HSE06": [0.576, 0.554]}, "as_the_wall_passes": {"states": ["defect deep in A", "wall 4.5 Å below the proton's anion", "top of band 1", "wall 1.9 Å below the proton's anion", "top of band 2", "wall 0.6 Å above the proton's anion", "top of band 3", "wall 3.2 Å above the proton's anion", "defect deep in B"], "energies_eV": {"r²SCAN+rVV10": [0.0, 0.031, 0.191, 0.036, 0.068, -0.058, 0.568, -0.003, 0.0], "r²SCAN": [0.0, 0.033, 0.186, 0.043, 0.07, -0.042, 0.553, -0.004, 0.0], "PBEsol": [0.0, 0.028, 0.165, 0.042, 0.06, -0.036, 0.576, -0.004, 0.002], "LDA": [0.0, 0.023, 0.161, 0.029, 0.051, -0.06, 0.609, -0.004, 0.003], "HSE06": [0.0, 0.033, 0.179, 0.05, 0.07, -0.028, 0.548, -0.005, -0.001]}}, "in_r²SCAN+rVV10": {"clean_wall_energy_mJ_per_m2": 174, "single_domain": {"lattice_Å": {"a": 5.117, "c": 13.838}, "change_of_polarisation_as_the_wall_passes_by_Berry_phases_µC_per_cm2": 165.4}, "deep_in_A": {"a proton bound to O": {"distances_to_the_nearest_counter_ions_Å": [0.98, 1.8], "Bader_charge": 0.6}, "furthest_move_of_a_host_atom": "Nb, by 0.22 Å"}, "deep_in_B": {"a proton bound to O": {"distances_to_the_nearest_counter_ions_Å": [0.98, 1.79], "Bader_charge": 0.6}, "furthest_move_of_a_host_atom": "Nb, by 0.22 Å"}, "at_the_lowest_of_the_wall's_places": {"a proton bound to O": {"distances_to_the_nearest_counter_ions_Å": [0.99, 1.81], "Bader_charge": 0.6}, "furthest_move_of_a_host_atom": "O, by 0.26 Å"}}, "from_the_last_filled_level_to_the_first_empty_one_on_the_k-mesh_deep_in_A_deep_in_B_and_at_the_lowest_place_eV": {"r²SCAN+rVV10": [3.62, 3.62, 3.44], "HSE06": [4.61, 4.61, 4.42], "with_the_walls_and_no_defect": {"r²SCAN+rVV10": 3.61, "HSE06": 4.6}}, "structure_in_r²SCAN+rVV10": {"about": "The atoms within 3.9 Å of the defect at the lowest of the wall's places, in Å from it.", "atoms": ["H 0.000 0.000 0.000", "O 0.769 -0.515 -0.339", "O -1.441 0.834 0.705", "Li 1.520 -0.603 1.511", "O 0.877 2.201 -0.176", "O -1.463 -1.964 0.447", "Li -2.007 0.869 -1.221", "Nb -0.385 -2.192 -1.216", "Nb 2.033 1.039 -1.157", "O -1.323 -0.780 -2.113", "O 0.748 1.027 2.402", "Nb -0.198 2.410 1.496", "Nb -2.460 -0.623 1.386", "O 0.983 1.056 -2.764", "O 3.191 0.683 0.418", "O 0.781 -2.270 2.350", "O 0.826 -3.366 -0.157", "O -1.562 -0.806 3.059", "O -1.363 2.526 -2.061", "O 1.021 -2.230 -2.634", "Li 2.664 -2.108 -1.202", "Li 0.311 -0.608 -3.656", "O 3.064 -2.030 0.742", "O -3.788 -0.430 -0.139", "O 3.202 -0.435 -2.044"]}, "run_times": ["r²SCAN+rVV10 relaxation of the unit cell in our DFT code, with starts or steps proposed by the learned potential PET-MAD, and its Berry phases (10 atoms): 77 s on 8 vCPUs (AMD EPYC).", "r²SCAN+rVV10 relaxations and elastic bands of a clean wall in our DFT code, with starts or steps proposed by the learned potential PET-MAD (110 atoms): 1,343 s on 8 vCPUs (AMD EPYC).", "r²SCAN+rVV10 single points in our DFT code, with a search for lower electronic states, 3 runs (110 to 221 atoms): 279 to 3,155 s each on 16 vCPUs (AMD EPYC, Intel Xeon Platinum 8375C).", "r²SCAN+rVV10 relaxations and elastic bands of the clean wall in the defect's cell, in our DFT code, with starts or steps proposed by the learned potential PET-MAD (220 atoms): 1,283 s on 32 vCPUs (AMD EPYC).", "r²SCAN+rVV10 relaxations of the defect with the wall at one place, in our DFT code, with starts or steps proposed by the learned potential PET-MAD, 6 runs (221 atoms): 445 to 948 s each on 16 vCPUs (AMD EPYC, Intel Xeon).", "r²SCAN+rVV10 relaxations in our DFT code, where the defect's forms at the wall's places differed, from each other's (221 atoms): 732 s on 16 vCPUs (Intel Xeon).", "r²SCAN+rVV10 elastic bands of one step of the wall, in our DFT code, with starts or steps proposed by the learned potential PET-MAD, 3 runs (221 atoms): 2,455 to 3,848 s each on 16 vCPUs (AMD EPYC, Intel Xeon).", "r²SCAN relaxation of the unit cell in our DFT code, with starts or steps proposed by the learned potential PET-MAD, and its Berry phases (10 atoms): 94 s on 8 vCPUs (AMD EPYC).", "r²SCAN single points in our DFT code, with a search for lower electronic states, 2 runs (220 to 221 atoms): 487 to 4,417 s each on 16 vCPUs (AMD EPYC, Intel Xeon).", "PBEsol relaxation of the unit cell in our DFT code, with starts or steps proposed by the learned potential PET-MAD, and its Berry phases (10 atoms): 50 s on 8 vCPUs (AMD EPYC).", "PBEsol single points in our DFT code, with a search for lower electronic states, 2 runs (220 to 221 atoms): 149 to 256 s each on 16 vCPUs (AMD EPYC).", "LDA relaxation of the unit cell in our DFT code, with starts or steps proposed by the learned potential PET-MAD, and its Berry phases (10 atoms): 43 s on 8 vCPUs (AMD EPYC).", "LDA single points in our DFT code, with a search for lower electronic states, 2 runs (220 to 221 atoms): 140 to 1,001 s each on 16 vCPUs (AMD EPYC, Intel Xeon).", "HSE06 relaxation of the unit cell in our DFT code, with starts or steps proposed by the learned potential PET-MAD (10 atoms): 138 s on 8 vCPUs (AMD EPYC).", "HSE06 single points in our DFT code, with a search for lower electronic states (220 atoms): 99 s on one H200.", "HSE06 single points in our DFT code, with a search for lower electronic states (221 atoms): 162 s on one H100."]}